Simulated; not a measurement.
{"what": "The passage of one Ga atom through monolayer 1H-TaS₂ with one Ta vacancy.", "series": ["Metals through monolayer 1H-TaS₂ with one Ta vacancy (the metal changes)", "Ga through openings in monolayer 1H-TaS₂ (the opening changes)", "Ga through sheets with one metal vacancy (the sheet changes)"], "method": "Plane-wave PAW DFT in our DFT code, with a smooth cutoff about 360 eV, Gaussian smearing of 0.1 eV, a dipole correction and a search for lower electronic states at each minimum and top. Structures, and every value that names no other method, are from rev-vdW-DF2 on a shifted 2×2 k-mesh, at its own lattice constant. The values of r²SCAN+rVV10, RPBE are single points at those structures, and not their own minima or saddles. RPBE has no dispersion. In our tests r²SCAN+rVV10 made cells of this sheet magnetic with no guest, which is probably false and makes that method's values noisy. Each value under energies includes the change that rev-vdW-DF2 gave on a shifted 4×4 k-mesh. The periodic cell is neutral, with one guest, and the sheet free-standing, with no substrate, metal film or field. Energies are static, with no zero-point or thermal terms, and with collinear spin and no spin–orbit coupling.", "search": "The learned potential PET-MAD-S 1.6 proposed the structures: it dropped the atom on up to ten spots of each face (or of one, where they're alike) and put it at 16 random places in the sheet, all within 2.5 Å of the defect's middle, and relaxed 7 ways through, of which 3 had their minima relaxed in DFT. The minima and tops given here were then relaxed in rev-vdW-DF2, with every atom free and the cell fixed, the tops by a climbing elastic band. The atom was also dropped into the widest channel in rev-vdW-DF2 itself. The path is the lowest over all those hops, which may be joined through copies by symmetry. Hops that looked far lower than the highest weren't climbed. No search was made for a path on which one of the sheet's atoms goes on in the guest's place, so a lower route may exist. Bands were split at their relaxed dips, which then count as stops.", "lab_check": "The barriers are unchecked, as we found no measured one for a metal's passage through a known opening. Against related measurements, mostly on supported sheets or bulk crystals, r²SCAN+rVV10 missed two of our marks. Taking a top under the free atom's energy plus 0.3 eV as passable, it gave 4 of 5 reported outcomes (3 of them inferred with DFT's help), but not the only one that was blocked, Au at bilayer silica. For K on graphene it gave a binding 46% (0.46 eV) stronger, and a height just over 7% lower, than those on graphite, against marks of 25% and 7%. It met our marks on 6 bond lengths in graphene's holes (1.2% off on average; 4 are EXAFS fits of N-doped carbon powders) and on adatoms' sites and magnetism (5 of 6 right, but not Co's site).", "known_errors": "The search can miss a lower path or minimum. A second one, with other random starts and twice the effort, moved 5 of 58 random cases' barriers by over 0.1 eV: one down by 0.4 eV (53%), and four up by 8 to 14%. Another learned potential led DFT to a barrier over 0.1 eV lower in 2 of 27 (by 4 to 5%), and to such a deeper minimum in 1 of 28 (by 7% of its binding). Cells about twice as large moved 10 barriers by 0.05 eV on average (1.5% of their mean, but 45% of the smallest), and their binding energies by up to 7%, though the cases that depend most on the k-mesh weren't among them. In 4 cases VASP, on the same structures, differed by up to 0.02 eV in the barrier (at most 8%) and up to 0.13 eV in the binding energy (29% of that one).", "definitions": "A minimum counts if the guest has pulled none of the sheet's atoms from its place and lies within 3.3 Å of the defect's axis, or else only where no other was found. A landing is the lowest such one that an atom dropped from that side relaxed into, which can lie within the sheet, or at which the proposed paths stopped at over 2.1 Å from the middle on that side, if the way from there has the same top. A barrier is the path's top over that landing, so it leaves out the energy to get away again afterwards. The binding energy is the free atom's and the empty sheet's, less that of the deepest minimum that counts, which needn't lie on the path. A height is over the sheet's middle plane, as that lies about the atom. The solid metal is α-Ga. Where the atom slides on from such a landing, over humps of under 0.1 eV, to a minimum that still lies over 0.2 Å on its side, that is the landing instead.", "empty_sheet": {"cell": "S32Ta15", "unstrained_lattice_constant_A": 3.325, "faces_are_alike": true, "widest_straight_channel_radius_to_the_nuclei_A": 1.86, "cell_moment_muB": {"rev-vdW-DF2": 0.0, "r²SCAN+rVV10": 0.96, "RPBE": 0.0}, "work_function_of_the_upper_face_eV": 5.86, "about": "This is the lowest form that was found from starts near the plain cut. One whose atoms have hopped to other sites could be lower.", "largest_move_as_the_opening_relaxed_A": 0.86}, "free_atom_moment_muB": {"rev-vdW-DF2": 1.0, "r²SCAN+rVV10": 1.0, "RPBE": 1.0}, "outcome": "From above the atom can stop at a height of 2.8 Å, but a way that never rises more than 0.1 eV above that leads on to a minimum that is 2.09 eV lower, in rev-vdW-DF2 on the coarser k-mesh. So that minimum is taken as the landing. In rev-vdW-DF2 the opening holds the atom 1.9 eV more tightly than the perfect sheet does, so getting away costs more than passing.", "energies": {"barrier_from_above_eV": {"rev-vdW-DF2": 0.34, "r²SCAN+rVV10": 0.29, "RPBE": 0.36}, "binding_energy_eV": {"rev-vdW-DF2": 5.14, "r²SCAN+rVV10": 5.77, "RPBE": 4.7}, "top_over_the_free_atom_eV": {"rev-vdW-DF2": -4.8, "r²SCAN+rVV10": -5.48, "RPBE": -4.34}, "deepest_minimum_over_the_solid_metal_eV": {"rev-vdW-DF2": -2.48}, "top_over_the_solid_metal_eV": {"rev-vdW-DF2": -2.14}, "deepest_minimum_over_an_adatom_on_the_perfect_sheet_eV": {"rev-vdW-DF2": -1.9, "r²SCAN+rVV10": -2.71, "RPBE": -2.02}, "top_over_an_adatom_on_the_perfect_sheet_eV": {"rev-vdW-DF2": -1.56, "r²SCAN+rVV10": -2.41, "RPBE": -1.66}}, "agreement": {"barrier_from_above": "The 3 functionals span 0.07 eV (21% of rev-vdW-DF2's value), and agree on the sign.", "binding_energy": "The 3 functionals span 1.07 eV (21% of rev-vdW-DF2's value), and agree on the sign.", "top_over_the_free_atom": "The 3 functionals span 1.14 eV (24% of rev-vdW-DF2's value), and agree on the sign."}, "rates": {"about": "log₁₀ of the passages a second of an atom at the upper landing, by Arrhenius's law with an assumed, and not calculated, attempt frequency of 10¹³ per second. It leaves out getting away on the far side, and the atom's leaving by easier ways.", "at_100_C": {"rev-vdW-DF2": 8.4, "r²SCAN+rVV10": 9.1, "RPBE": 8.1, "spread_in_decades": 0.9}, "at_400_C": {"rev-vdW-DF2": 10.5, "r²SCAN+rVV10": 10.8, "RPBE": 10.3, "spread_in_decades": 0.5}}, "landing_from_above": {"height_A": 0.95, "nearest_neighbours_A": {"S": [2.26, 2.29, 2.29, 2.44]}, "guest_hirshfeld_moment_muB": 0.0, "guest_bader_charge_e": 1.11, "sheet_bonds_opened": ["S–S from 2.12 to 3.14 Å", "S–S from 2.13 to 3.30 Å"], "largest_move_of_a_sheet_atom_A": 0.94, "cell_moment_muB": {"rev-vdW-DF2": 0.0, "r²SCAN+rVV10": 1.35, "RPBE": 0.0}, "work_function_of_the_upper_face_eV": 6.0}, "top_of_the_path": {"height_A": -0.02, "nearest_neighbours_A": {"S": [2.38, 2.38, 2.45, 2.48]}, "guest_hirshfeld_moment_muB": 0.0, "guest_bader_charge_e": 1.08, "sheet_bonds_opened": ["S–S from 2.12 to 3.15 Å", "S–S from 2.13 to 3.14 Å"], "largest_move_of_a_sheet_atom_A": 0.69, "cell_moment_muB": {"rev-vdW-DF2": 0.0, "r²SCAN+rVV10": 1.74, "RPBE": 0.0}, "work_function_of_the_upper_face_eV": 6.09, "energy_of_bending_the_sheet_alone_eV": 0.91}, "path": {"about": "From above to below, in rev-vdW-DF2, without the finer mesh. Energies count from the landing from above, and the images' include the smearing's entropy.", "steps": [{"minimum_eV": 0.0, "height_A": 0.95, "nearest_neighbours_A": {"S": [2.26, 2.29, 2.29, 2.44]}}, {"hop": "climbed", "top_eV": 0.33, "images_height_A": [0.95, 0.62, -0.02, -0.57, -0.95], "images_eV": [0.0, 0.14, 0.33, 0.15, 0.01], "images_cell_moment_muB": [0, 0, 0, 0, 0]}, {"minimum_eV": 0.0, "height_A": -0.95, "nearest_neighbours_A": {"S": [2.26, 2.29, 2.29, 2.44]}}], "crosses_this_far_from_the_axis_A": 0.1, "higher_paths_tops_eV": [2.25, 2.44]}, "structures": {"about": "Cartesian positions in Å, from rev-vdW-DF2, of the guest and of 24 of the sheet's atoms about its way.", "cell": [[13.302, 0.0, 0.0], [-6.651, 11.52, 0.0], [0.0, 0.0, 17.0]], "empty": ["S 1.64 -0.95 1.35", "S 1.39 -0.86 -0.76", "Ta -1.85 3.03 -0.14", "S -0.05 1.65 0.78", "S 0.00 1.89 -1.33", "S -1.63 4.79 1.53", "Ta 1.71 -3.12 0.14", "S 3.33 -3.81 -1.53", "Ta 3.54 0.04 0.10", "Ta 1.81 3.04 -0.10", "S 3.31 1.97 1.58", "S 3.36 1.88 -1.58", "S -4.95 -0.94 1.52", "S -5.04 -0.95 -1.57", "S -3.35 -3.88 1.56", "S -3.30 -3.82 -1.52", "Ta -3.27 -0.07 -0.10", "S -1.78 -1.04 1.64", "S -1.80 -1.02 -1.65", "S -3.28 1.90 1.48", "S -3.36 1.91 -1.67", "Ta -1.69 -2.81 0.10", "S -0.03 -3.86 1.66", "S 0.01 -3.79 -1.48"], "landing_from_above": ["Ga 0.23 -0.14 1.09", "S 2.00 -1.15 2.06", "S 1.35 -0.78 -0.99", "Ta -1.57 2.89 -0.21", "S 0.00 2.08 1.61", "S 0.01 2.03 -1.69", "S -1.65 4.76 1.47", "Ta 1.72 -2.92 0.21", "S 3.27 -3.76 -1.50", "Ta 3.39 -0.03 0.21", "Ta 1.64 2.93 -0.07", "S 3.30 1.96 1.60", "S 3.30 1.83 -1.48", "S -4.95 -0.96 1.46", "S -5.09 -0.97 -1.63", "S -3.32 -3.86 1.54", "S -3.31 -3.88 -1.64", "Ta -3.30 -0.08 -0.21", "S -1.81 -1.04 1.61", "S -1.75 -1.02 -1.68", "S -3.27 1.89 1.34", "S -3.35 1.94 -1.69", "Ta -1.72 -2.89 -0.07", "S -0.05 -3.84 1.60", "S 0.07 -3.77 -1.48"], "top_of_the_path": ["Ga -0.08 -0.05 -0.02", "S 1.81 -1.04 1.76", "S 1.65 -0.93 -1.39", "Ta -1.66 2.92 -0.21", "S 0.02 1.88 1.37", "S 0.00 2.09 -1.76", "S -1.63 4.73 1.49", "Ta 1.71 -2.88 0.21", "S 3.30 -3.77 -1.47", "Ta 3.38 -0.02 0.14", "Ta 1.68 2.93 -0.16", "S 3.28 1.97 1.53", "S 3.35 1.86 -1.55", "S -4.98 -0.95 1.59", "S -5.03 -0.97 -1.60", "S -3.38 -3.88 1.58", "S -3.34 -3.82 -1.55", "Ta -3.39 -0.03 -0.04", "S -1.72 -1.00 1.58", "S -1.73 -0.98 -1.57", "S -3.26 1.92 1.44", "S -3.37 1.90 -1.63", "Ta -1.72 -2.91 0.06", "S -0.03 -3.86 1.64", "S 0.03 -3.78 -1.43"]}, "run_times": ["relaxation with rev-vdW-DF2 in our DFT code (3 atoms): 9 s on 8 vCPUs (AMD EPYC).", "starting structures, relaxed by the learned potential PET-MAD-S 1.6 (47 atoms): 48 s on 4 vCPUs (AMD EPYC).", "rev-vdW-DF2 relaxations in our DFT code, with searches for lower electronic states, 35 runs (47 to 48 atoms): 83 to 297 s each on 16 vCPUs (AMD EPYC, AMD EPYC 9755, Intel Xeon).", "a search for resting places and paths, by the learned potential PET-MAD-S 1.6 (48 atoms): 651 s on 8 vCPUs (AMD EPYC).", "rev-vdW-DF2 climbing elastic band in our DFT code, with a search for lower electronic states at its top, 13 runs (48 atoms): 172 to 827 s each on 16 vCPUs (AMD EPYC, Intel Xeon).", "single points in our DFT code, with searches for lower electronic states, by rev-vdW-DF2, r²SCAN+rVV10, RPBE, 4 runs (1 to 48 atoms): 165 to 1,270 s each on 16 vCPUs (AMD EPYC).", "single points in our DFT code, with searches for lower electronic states, by rev-vdW-DF2 (47 atoms): 262 s on 16 vCPUs (AMD EPYC).", "rev-vdW-DF2 relaxation of the solid metal in our DFT code (4 atoms): 24 s on 8 vCPUs (Intel Xeon)."]}